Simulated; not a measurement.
{"formula": "InAl3Sb4", "space_group": "P-43m", "property": "point defect", "of": {"defect": "interstitial Al"}, "method": {"name": "HSE06 supercell at one k-point, with the atoms held where r²SCAN+rVV10 left them after a search in PBEsol, and corrected for its size", "program": "VASP 6.6.1, with our DFT code for the band gap and the permittivities, and pydefect 0.10.1 for the correction", "known_error": "This sort of defect wasn't checked systematically, but donors' levels deeper than 0.1 eV were 0.3 eV from measured ones on average, and anion vacancies' 0.5 eV."}, "notes": ["Charges from +3 to +1 were calculated, in a supercell of 48 atoms whose images lie 10.8 Å apart. There, at one mean-value k-point, away from Γ, VASP relaxed six defect structures with PBEsol, and then, with r²SCAN+rVV10, the best at each charge that the defect held. A relaxation stops, often at its first step in the second functional, once it is predicted to gain under 4 meV more in the first or 8 meV in the second, and that gain is counted. One that runs out of steps may have up to 50 meV left. The size correction (after Kumagai and Oba) uses a static permittivity of 12.5.", "Each charge's spin was chosen in PBEsol, at a k-point that splits degenerate levels, so a higher one may be the true one. Only its likeliest places were calculated, so a lower one may have been missed. Only the nearest neighbours are listed, so longer bonds may be left out.", "The remaining notes are on the crystal's structure and ground state.", "Without spin–orbit coupling, a narrow gap in r²SCAN+rVV10 of a compound of Sb, Te, Hg or Tl can be too wide as well as too narrow.", "With spin–orbit coupling a gap in r²SCAN+rVV10 is usually too narrow, so it needn't be nearer the real one than the gap without."], "caution": "Some of these results are doubtful; see the notes after them.", "values": {"host_band_gap_eV": 1.51, "stable_charges": [3, 2, 1, 0], "further_charges_may_be_stable": true, "transition_levels": [{"charges": "+3/+2", "above_valence_band_eV": 0.11, "below_conduction_band_eV": 1.4}, {"charges": "+2/+1", "above_valence_band_eV": 0.34, "below_conduction_band_eV": 1.17}, {"charges": "+1/0", "above_valence_band_eV": 1.48, "below_conduction_band_eV": 0.03, "kind": "shallow donor"}]}, "structure": {"cell": {"a": 6.245}, "sites": [["In", "1a", 0, 0, 0], ["Al", "3c", 0, 0.5, 0.5], ["Sb", "4e", 0.2582, 0.2582, 0.2582]], "relaxed_in": "r²SCAN+rVV10", "starting_structure": "an ordered model of a disordered alloy, made by putting other elements into a structure from the Materials Project or the Crystallography Open Database and relaxing it with the learned potential PET-OMat"}, "ground_state": {"method": "r²SCAN+rVV10", "program": "our DFT code", "energy_above_hull_meV_per_atom": 6, "magnetic_order": "none"}, "notes_on_the_results": {"notes": ["VASP then ran HSE06 on three of the defect's structures and on the perfect cell, with the atoms held. Those are the states that were stable in r²SCAN or might become so, and the hybrid hasn't tested any other charge. The valence-band top is the perfect cell's highest level, moved by r²SCAN's step from its k-point to the true top, and the gap of 1.5 eV is HSE06's by our DFT code. These values leave out spin–orbit coupling, which narrows the ground state's gap by 0.21 eV.", "As the Fermi level rises through the gap, the defect's charge goes from +3 to +2, then +1, then 0. (+3/+2) lies 0.11 eV above the valence-band top and 1.40 eV below the conduction-band bottom. (+2/+1) lies 0.34 eV above the valence-band top and 1.17 eV below the conduction-band bottom. (+1/0) is shallow: no supercell had that charge, and a hydrogen-like model with a calculated band mass of 0.29 free-electron masses binds it by roughly 0.026 eV. No negative state was found to be stable in the gap.", "Counting from the valence-band top, the study from r²SCAN+rVV10's energies, in the same gap, has (+3/+2) at 0.08 eV; (+2/+1) at 0.35 eV; (+1/0) shallow, about 0.026 eV from the conduction-band bottom by a hydrogen-like model.", "At a charge of +3, it has 4 Sb at 2.72 Å and 6 Al at 3.17 to 3.22 Å. At a charge of +2, with one unpaired electron and 31% of the atoms' spin on one Al, it has 4 Sb at 2.74 Å and 6 Al at 3.16 to 3.20 Å. At a charge of +1, it has 4 Sb at 2.84 Å, 4 Al at 3.13 to 3.18 Å and 2 In at 3.22 Å.", "No run was made at a charge of 0, so a deeper state there isn't ruled out. No run was made at a negative charge, since the search stops where PBEsol shows no level of the defect's own for more electrons, so such a state isn't ruled out. That near the valence-band top, and at so high a charge, (+3/+2) may not lie in the gap at all, given the error of the correction for the cell's size.", "A shallow level's depth isn't the hybrid's own, since the model takes its mass and permittivity from the study in r²SCAN. The charge +2 is stable by only 0.12 eV, which is within this method's error, so it may not be stable at all."]}, "run_times": {"this_property": ["Our DFT code, r²SCAN single point, 2 runs (8 atoms): 6 s (54 k-points) and 9 s (256 k-points) on 4 vCPUs (AMD EPYC).", "Our DFT code, r²SCAN single point with band energies, 3 runs (8 atoms): from 7 s (54 k-points, bands at 19 k-points) to 7 s (5×5×5 k-mesh, bands at 4 k-points) on 4 vCPUs (AMD EPYC), summing to 21 s.", "Our DFT code, HSE06 single point (8 atoms, 54 k-points): 21 s on 16 vCPUs (AMD EPYC).", "Our DFT code, r²SCAN DFPT Γ-point phonons, permittivity and Born charges with their ground state (8 atoms, 5×5×5 k-mesh, 7×7×7 k-mesh for the density and further k-points of its own for the field's response): 38 s on 16 vCPUs (AMD EPYC).", "pydefect, finite-size charge corrections, 12 runs: 2 to 3 s each on 4 vCPUs (AMD EPYC), summing to 28 s.", "Its runs, timed or not, include those on the perfect crystal, and the semilocal search for the defect's structures."]}}